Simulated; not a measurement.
{"formula": "BaZn2(PO4)2", "space_group": "P2_1/c", "property": "point defect", "of": {"defect": "Al on Zn's site", "site": ["Zn", "4e", 0.085, 0.6814, 0.0586]}, "method": {"name": "DD-RSH-CAM supercell at one k-point, with the atoms held where r²SCAN left them after a search in PBEsol, and corrected for its size", "program": "VASP 6.6.1, with our DFT code for the band gap and the permittivities, and pydefect 0.10.1 for the correction", "known_error": "Seventeen donors' levels were 0.19 eV from measured ones on average, but the six deeper than 0.1 eV were 0.4 off and the worst 1.7."}, "notes": ["Only the nearest neighbours are listed, so longer bonds may be left out.", "In our tests on nine oxides of Zn, Cd or main-group metals, DD-RSH-CAM's gap was always wider than the measured one, by 0.7 eV on average. So this gap may be too wide, and levels may lie nearer one edge or both than is given.", "The remaining notes are on the crystal's structure and ground state.", "The gap in r²SCAN is typically 20 to 30% too narrow, by our tests."], "caution": "Some of these results are doubtful; see the notes after them.", "structure": {"cell": {"a": 8.594, "b": 9.773, "c": 9.141, "beta": 91.41}, "sites": [["Ba", "4e", 0.2466, 0.0843, 0.1041], ["Zn", "4e", 0.085, 0.6814, 0.0586], ["Zn", "4e", 0.4271, 0.0745, 0.7102], ["P", "4e", 0.0578, 0.0888, 0.742], ["P", "4e", 0.4528, 0.7029, 0.0734], ["O", "4e", 0.0058, 0.0513, 0.3076], ["O", "4e", 0.045, 0.6328, 0.6294], ["O", "4e", 0.0521, 0.1921, 0.6159], ["O", "4e", 0.226, 0.0799, 0.8042], ["O", "4e", 0.297, 0.6528, 0.0096], ["O", "4e", 0.4216, 0.1933, 0.5443], ["O", "4e", 0.4446, 0.6462, 0.6237], ["O", "4e", 0.4947, 0.1111, 0.2962]], "relaxed_in": "r²SCAN", "starting_structure": "a measured one from the Crystallography Open Database"}, "values": {"host_band_gap_eV": 8.9, "stable_charges": [1, -1], "transition_levels": [{"charges": "+1/-1", "above_valence_band_eV": 7.81, "below_conduction_band_eV": 1.08}]}, "ground_state": {"method": "r²SCAN", "program": "our DFT code", "energy_above_hull_meV_per_atom": 0, "magnetic_order": "none"}, "notes_on_the_results": {"notes": ["Charges from +1 to −1 were calculated, in a supercell of 104 atoms whose images lie 12.4 Å apart. There, at one mean-value k-point, away from Γ, VASP relaxed 13 defect structures with PBEsol, and then, with r²SCAN, the best at each charge that the defect held. A relaxation stops, often at its first step in the second functional, once it is predicted to gain under 4 meV more in the first or 8 meV in the second, and that gain is counted. One that runs out of steps may have up to 50 meV left. The size correction (after Kumagai and Oba) uses a static permittivity of 6.7 to 7.2 by axis. Of two sites it is on the one that is lowest at a charge of +1, by 0.03 eV in PBEsol. Its other charges were started only there, and on another site its levels may differ.", "VASP then ran DD-RSH-CAM on three of the defect's structures and on the perfect cell, with the atoms held. Those are the states that were stable in r²SCAN or might become so, and the hybrid hasn't tested any other charge. The valence-band top is the perfect cell's highest level, moved by r²SCAN's step from its k-point to the true top, and the gap of 8.9 eV is DD-RSH-CAM's by our DFT code. DD-RSH-CAM's share of exact exchange falls from 100% at short range to 38% at long range, which is the inverse of the crystal's electronic permittivity, and is half way between at 0.4 Å.", "As the Fermi level rises through the gap, the defect's charge goes from +1 to −1. (+1/−1) lies 7.81 eV above the valence-band top and 1.08 eV below the conduction-band bottom. It takes more than one electron at once (negative U), and there the charge 0 lies 0.62 eV higher.", "Counting from the valence-band top, the study from r²SCAN's energies, in HSE06's gap of 6.1 eV, has (+1/0) at 5.31 eV; (0/−1) unsettled at 5.55 eV. That puts (+1/0) 0.80 eV below HSE06's conduction-band bottom. That study's energy at a charge of 0 isn't plain r²SCAN's, whose self-interaction tends to spread a carrier. The trapped electron's energy is taken from its orbital, as calculated in the same structure without that carrier. Not all of that study's levels are settled.", "At a charge of +1, it has 4 O at 1.73 to 1.76 Å, where Zn had 4 O at 1.91 to 1.96 Å. At a charge of −1, it has 4 O at 1.82 to 1.95 Å, where Zn had 4 O at 1.91 to 1.96 Å, and lies 0.3 Å off the site, and one Zn atom has moved 1.7 Å towards the defect's site.", "With self-interaction taken out, the study in r²SCAN traps an electron 0.80 eV from the conduction-band bottom, at a charge of 0. Methods can differ by half an eV or more on such a carrier, even on one structure."]}, "run_times": {"this_property": ["Our DFT code, r²SCAN DFPT permittivity and Born charges with their ground state (52 atoms, 16 k-points, further k-points of its own for the field's response): 53 s on 16 vCPUs (AMD EPYC).", "Our DFT code, RPA@r²SCAN dielectric matrix at one q-point with its ground state (52 atoms, 1 k-point, 3,202 empty bands, 100 eV screening cutoff): 2.9 min on 16 vCPUs (AMD EPYC).", "Our DFT code, DD-RSH-CAM single point (52 atoms, 8 k-points): 3.4 min on 32 vCPUs (AMD EPYC).", "Our DFT code, r²SCAN single point (52 atoms, 16 k-points): 14 s on 16 vCPUs (AMD EPYC).", "Our DFT code, HSE06 single point (52 atoms, 8 k-points): 2.9 min on 32 vCPUs (AMD EPYC).", "Our DFT code, r²SCAN single point with band energies (52 atoms, 36 k-points, bands at 4 k-points): 22 s on 16 vCPUs (AMD EPYC).", "Our DFT code, r²SCAN DFPT Γ-point phonons, permittivity and Born charges with their ground state (52 atoms, 16 k-points, further k-points of its own for the field's response): 4.6 min on 16 vCPUs (AMD EPYC).", "pydefect, finite-size charge corrections, 21 runs: 2 to 3 s each on 4 vCPUs (AMD EPYC), summing to 51 s.", "Its runs, timed or not, include those on the perfect crystal, and the semilocal search for the defect's structures."]}}